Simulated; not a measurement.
{"formula": "BaSrSi", "space_group": "Pnma", "property": "refractive index and optical absorption", "method": {"name": "r²SCAN by independent particles, moved to HSE06's gap, without excitons, local fields, phonons or spin–orbit coupling", "program": "dft", "known_error": "In our tests on 54 crystals with direct gaps over 1.2 eV, it missed the refractive index measured below the gap by 3% on average, while Abbe numbers were about a quarter too high, and absorption near the edge was often only half the measured."}, "structure": {"cell": {"a": 8.121, "b": 5.326, "c": 10.083}, "sites": [["Ba", "4c", 0.1496, 0.25, 0.0822], ["Sr", "4c", 0.0128, 0.25, 0.6653], ["Si", "4c", 0.2355, 0.25, 0.4001]], "relaxed_in": "r²SCAN", "starting_structure": "a calculated one from the Alexandria database"}, "values": {"refractive_index_at_long_wavelengths": 3.75, "electronic_permittivity": 14.1, "refractive_index_at_589_nm": 3.9, "refractive_index_at_589_nm_by_polarisation": {"along a": 4.06, "along b": 3.8, "along c": 3.91}, "birefringence_at_long_wavelengths": 0.165, "birefringence_at_589_nm": 0.252, "abbe_number": null, "onset_of_direct_absorption_at_1_per_μm_eV": 0.91, "onset_above_band_gap_eV": 0.01, "onset_of_direct_absorption_at_10_per_μm_eV": 1.35, "direct_absorption_at_589_nm_per_μm": 55, "efficiency_of_an_ideal_solar_cell_0.5_μm_thick_by_direct_absorption_percent": 29.2}, "ground_state": {"method": "r²SCAN", "program": "dft", "energy_above_hull_meV_per_atom": 62, "magnetic_order": "none"}, "notes_on_the_results": {"notes": ["Every transition is moved up by 0.20 eV, which makes the least direct gap 0.91 eV, as in HSE06. That is also its band gap.", "The transition across r²SCAN's least direct gap, at Γ, is weak: its Kane energy 2|p|²/m is 0.56 eV, as a mean over polarisations (0.00 along a, 1.7 along b and 0.00 along c). The first transition at that point whose mean Kane energy is 1 eV or more lies 0.42 eV higher.", "Some polarisation reaches 1 per μm at 0.91 eV, and at 1.06 eV all of them do, a spread of 0.15 eV. By axis, it is first reached at 1.06 eV along a, 0.91 eV along b and 1.05 eV along c.", "Up to 8 eV, the mean ε₂, smoothed, has a peak of 21 at 2.0 eV.", "Light of 589 nm lies above the direct gap, so the index there is the real part of a complex one, which we haven't tested and which can change fast with the wavelength. The mean index doesn't rise from 656 nm to 486, where it is 4.30 and 2.98, so it has no Abbe number.", "Sunlight (AM1.5G) offers 52.1 mA/cm² above the band gap of 0.91 eV, of which a film 500 nm thick on a mirror, with no reflection at its front, absorbs 51.2. With only the radiative loss of a perfect absorber with that gap, a film's efficiency would be 29.2%.", "The onsets share the error of HSE06's gap. In our tests on 27 semiconductors to which it gave under 1 eV, HSE06 missed the measured gap by 0.2 eV on average.", "The remaining notes are on the crystal's structure and ground state.", "The crystal lies 62 meV per atom above another structure of this formula, one built by analogy with a form of BaCaSi, in space group Pnma too but with its atoms arranged differently.", "At its size, the gap in r²SCAN is typically 20 to 40% too narrow, by our tests, and can be under half the real one."]}, "run_times": {"this_property": ["HSE06 single point with band energies (12 atoms, 54 k-points, bands at 7 k-points): 31 s on 32 vCPUs (AMD EPYC).", "r²SCAN single point with independent-particle optics, 2 runs (12 atoms, 90 k-points): 24 s (1 k-point for the optics, 61 empty bands) and 15 min (114 empty bands) on 4 vCPUs (AMD EPYC).", "Together these used 80 vCPU-minutes."]}}